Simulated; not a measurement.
{"material": "amorphous Ti₀.₉Sc₀.₁O₁.₉₅ on monolayer MoTe₂", "family": "amorphous insulators on monolayer channels", "design": {"channel": "MoTe2", "host": "Ti", "guest": "Sc", "share": 0.1, "nitrogen": 0}, "what": "one periodic stack of amorphous Ti₀.₉Sc₀.₁O₁.₉₅ and monolayer MoTe₂, with two interfaces", "formula": "Mo12Sc4Ti40H8O90Te24", "method": "A stack is periodic, with one perfect trigonal prismatic sheet of 12 formula units between the two faces of a film of the insulator. The film was melted and quenched alone by the learned potential PET-MAD, with every mass set to 25 u, and four hydrogens on each face, which extra anions balance (two H₂O in an oxide). Restraints kept it within 21 Å, the anions apart, and each hydrogen on an anion near its face. That potential, with D3's dispersion, laid the sheet on the film and set the stack's height. Then r²SCAN+rVV10 relaxed its atoms for up to about eight steps at Γ, and r²SCAN at one other k-point lined up the sheet and the film's middle by the potentials at their atoms. The insulator's edges are medians over 6 cells of the glass alone, which PET-MAD quenched and r²SCAN relaxed. They are from PBE0 with 1/ε∞ of exact exchange, in one snapshot of PET-MAD's zero-point and 300 K vibrations. The sheet is cut from the 2H crystal, as r²SCAN+rVV10 relaxes that. Its edges are the free sheet's in HSE06, each moved as spin–orbit coupling moves r²SCAN's. The code is our DFT code, but for the crystal, the spin–orbit shifts and the glass's ε∞, which are VASP's.", "check_against_measurements": {"summary": "This method failed its check, against 20 barriers for holes by photoemission on MoS₂ and WS₂ of one or more layers. A change of insulator was 1.31 eV off (root mean square), where 0.5 was allowed and predicting no change gives 1.28. The values were 1.0 eV off, and the worst, one each of TiO₂ and ZnO, 2.5 eV. Three changes of channel on silica were 0.95 eV off, against 0.57. Six conduction edges by internal photoemission were from 0.4 eV too low to 1.4 eV too high. These figures are from before hydrogen was tethered to the anions in the melt. The channel's gap, which the barrier for electrons subtracts, is unchecked, as are the density, the permittivity and the bonds.", "properties": {}}, "caveats": ["The barriers rest on the dipoles of the film's faces, which the potential and the assumed amount of hydrogen set, and the standard errors leave that out. The potential feels no long-range field, and nothing keeps a film unpolarised. So a stack's barriers are for the film's middle, between faces whose own can differ by 2 eV. An insulator that is grown on a sheet may meet it quite differently, and its screening of the sheet's gap isn't included.", "A stack has a gap if r²SCAN gives it over 0.3 eV at its one k-point. The others are averaged in, and the mean is unsound if they are the majority.", "By our own rule, a cell is partly crystallised if its cations' strongest Bragg peak is over half a perfect crystal's. Glassy ones have 0.15 to 0.4 of it, and some lie between.", "The hybrid's gaps of these glasses can miss those of real films by about 2 eV either way. Silica's is 9.9 eV against a measured 8.9 (Afanas'ev and Stesmans, 2000).", "The quick quench leaves defects in some films, such as molecules of water, or silicon with under four anions."], "this_stack": {"electron_barrier_ev": -0.347, "hole_barrier_ev": 3.744, "r2scan_gap_at_one_k_point_ev": 0.329}, "mean_of_all_stacks": {"electron_barrier_ev": -0.042, "hole_barrier_ev": 3.437, "percent_with_a_gap": 100.0}, "partly_crystallised": false, "strongest_bragg_peak_of_the_cations": 0.26, "closest_pair_across_without_hydrogen": {"atoms": "Te–O", "angstrom": 3.05}, "hydrogens_on_no_anion": 0, "quench_ps": 14.7, "structure_from_learned_potential": {"lattice_angstrom": [[12.271, 0.0, 0.0], [-6.135, 10.627, 0.0], [0.0, 0.0, 25.043]], "sites_fractional": [["Mo", 0.168, 0.6735, 0.0646], ["Te", 0.8348, 0.3396, 0.9929], ["Te", 0.8341, 0.3419, 0.1367], ["Mo", 0.334, 0.0072, 0.0653], ["Te", 0.0012, 0.6745, 0.9928], ["Te", 0.0015, 0.6767, 0.1342], ["Mo", 0.1667, 0.1735, 0.0665], ["Te", 0.8325, 0.8416, 0.9937], ["Te", 0.8344, 0.8396, 0.1375], ["Mo", 0.3326, 0.5073, 0.0658], ["Te", 0.9982, 0.1708, 0.9958], ["Te", 0.0001, 0.1748, 0.1381], ["Mo", 0.501, 0.8414, 0.0657], ["Te", 0.1664, 0.5056, 0.9931], ["Te", 0.1666, 0.5081, 0.1376], ["Mo", 0.5006, 0.3405, 0.0655], ["Te", 0.1683, 0.0093, 0.9934], ["Te", 0.1668, 0.006, 0.1372], ["Mo", 0.6676, 0.6738, 0.0654], ["Te", 0.3323, 0.3398, 0.9942], ["Te", 0.3341, 0.3411, 0.1374], ["Mo", 0.8323, 0.0062, 0.0672], ["Te", 0.5, 0.6734, 0.9941], ["Te", 0.5007, 0.6743, 0.1372], ["Mo", 0.6682, 0.1747, 0.0655], ["Te", 0.3349, 0.8408, 0.9935], ["Te", 0.3334, 0.84, 0.1369], ["Mo", 0.8341, 0.5068, 0.0642], ["Te", 0.5012, 0.1742, 0.9937], ["Te", 0.5007, 0.1736, 0.137], ["Mo", 0.0007, 0.843, 0.0641], ["Te", 0.6664, 0.5065, 0.9932], ["Te", 0.6685, 0.507, 0.1365], ["Mo", 0.0005, 0.3412, 0.0658], ["Te", 0.6682, 0.0074, 0.9943], ["Te", 0.666, 0.0083, 0.1384], ["O", 0.477, 0.3916, 0.4702], ["O", 0.652, 0.1569, 0.391], ["O", 0.4032, 0.5179, 0.6734], ["O", 0.7614, 0.0068, 0.6061], ["Ti", 0.1768, 0.9676, 0.6876], ["O", 0.1406, 0.3291, 0.7631], ["O", 0.8846, 0.847, 0.7765], ["Ti", 0.1987, 0.5112, 0.7613], ["O", 0.8461, 0.4753, 0.4491], ["O", 0.8367, 0.2868, 0.8239], ["Ti", 0.6321, 0.6502, 0.5342], ["O", 0.6553, 0.429, 0.3854], ["O", 0.8814, 0.4689, 0.7432], ["Ti", 0.1193, 0.1043, 0.4564], ["O", 0.4827, 0.6186, 0.5039], ["Ti", 0.3323, 0.8583, 0.7098], ["O", 0.4196, 0.2778, 0.5902], ["O", 0.2798, 0.8185, 0.6419], ["O", 0.8966, 0.4701, 0.545], ["O", 0.2094, 0.8771, 0.7388], ["Ti", 0.4328, 0.6704, 0.702], ["O", 0.5887, 0.7554, 0.7278], ["O", 0.5599, 0.5382, 0.5897], ["Ti", 0.193, 0.6619, 0.4319], ["O", 0.9237, 0.7004, 0.5635], ["Ti", 0.5131, 0.7732, 0.4726], ["Ti", 0.3317, 0.3739, 0.4161], ["O", 0.013, 0.9597, 0.4045], ["O", 0.1057, 0.4701, 0.529], ["Ti", 0.3912, 0.4012, 0.6179], ["Ti", 0.8865, 0.1679, 0.6399], ["Ti", 0.8072, 0.9467, 0.5459], ["Ti", 0.4518, 0.4563, 0.7382], ["Ti", 0.8702, 0.1143, 0.4436], ["O", 0.8168, 0.3538, 0.3532], ["Ti", 0.826, 0.8553, 0.4285], ["O", 0.8933, 0.578, 0.3203], ["O", 0.0382, 0.6073, 0.6365], ["Ti", 0.9671, 0.4282, 0.4817], ["O", 0.4826, 0.0038, 0.5864], ["Ti", 0.2373, 0.8135, 0.3325], ["Ti", 0.5783, 0.1268, 0.6977], ["O", 0.9952, 0.1832, 0.5872], ["O", 0.5215, 0.8578, 0.5335], ["O", 0.9931, 0.5421, 0.2364], ["O", 0.626, 0.2354, 0.7515], ["O", 0.2316, 0.8351, 0.4293], ["O", 0.085, 0.8042, 0.3505], ["O", 0.7088, 0.4444, 0.8318], ["Ti", 0.3891, 0.8196, 0.5907], ["O", 0.9826, 0.1534, 0.6943], ["Ti", 0.767, 0.1788, 0.3304], ["O", 0.2624, 0.4258, 0.4641], ["O", 0.6402, 0.0153, 0.3195], ["O", 0.7234, 0.7013, 0.3977], ["Ti", 0.594, 0.0441, 0.5243], ["Ti", 0.9573, 0.4745, 0.6775], ["O", 0.9289, 0.7491, 0.4534], ["Ti", 0.51, 0.2999, 0.5168], ["Sc", 0.7397, 0.7276, 0.7318], ["Ti", 0.8837, 0.6114, 0.4979], ["Ti", 0.8989, 0.792, 0.6136], ["O", 0.8668, 0.27, 0.4612], ["O", 0.4813, 0.0039, 0.4671], ["O", 0.2194, 0.2664, 0.646], ["O", 0.5344, 0.4181, 0.6788], ["O", 0.7453, 0.7833, 0.5791], ["O", 0.0457, 0.2083, 0.438], ["Sc", 0.0019, 0.2949, 0.8209], ["O", 0.768, 0.6609, 0.6607], ["Ti", 0.767, 0.3458, 0.5871], ["O", 0.5307, 0.8439, 0.4088], ["O", 0.3085, 0.6971, 0.7322], ["Ti", 0.9357, 0.9905, 0.7421], ["O", 0.3925, 0.9511, 0.345], ["Ti", 0.5375, 0.9843, 0.3769], ["O", 0.2259, 0.6731, 0.3611], ["O", 0.3256, 0.6729, 0.4674], ["Ti", 0.925, 0.4257, 0.2933], ["Ti", 0.7149, 0.3324, 0.4152], ["Ti", 0.0717, 0.3417, 0.3788], ["O", 0.3754, 0.5434, 0.7661], ["O", 0.6075, 0.2694, 0.4729], ["O", 0.0954, 0.4744, 0.7046], ["O", 0.5738, 0.2138, 0.6375], ["O", 0.2208, 0.0553, 0.6212], ["O", 0.9029, 0.1905, 0.3663], ["O", 0.3964, 0.1178, 0.5291], ["O", 0.3339, 0.2979, 0.7457], ["O", 0.2616, 0.1991, 0.4219], ["O", 0.221, 0.7813, 0.2613], ["O", 0.484, 0.7835, 0.6427], ["O", 0.2163, 0.3556, 0.3622], ["Ti", 0.1695, 0.2341, 0.7159], ["Ti", 0.3131, 0.9575, 0.491], ["O", 0.0225, 0.8482, 0.6651], ["O", 0.1703, 0.1635, 0.5267], ["O", 0.8254, 0.2651, 0.2664], ["O", 0.5086, 0.9515, 0.7189], ["O", 0.0804, 0.477, 0.4222], ["Ti", 0.6142, 0.5344, 0.4184], ["O", 0.791, 0.9669, 0.4017], ["O", 0.0636, 0.27, 0.8881], ["Sc", 0.6512, 0.9238, 0.6764], ["O", 0.3788, 0.0458, 0.6813], ["O", 0.653, 0.4001, 0.5654], ["O", 0.7103, 0.5859, 0.4921], ["O", 0.2904, 0.6523, 0.573], ["O", 0.9637, 0.9587, 0.5858], ["O", 0.7831, 0.4467, 0.6489], ["O", 0.9229, 0.0878, 0.7993], ["Ti", 0.4095, 0.118, 0.6102], ["O", 0.2624, 0.8371, 0.5396], ["O", 0.31, 0.434, 0.5693], ["O", 0.7034, 0.1974, 0.5543], ["O", 0.9206, 0.0029, 0.4867], ["O", 0.6958, 0.8092, 0.4874], ["Ti", 0.7657, 0.3576, 0.7879], ["O", 0.0546, 0.4152, 0.3166], ["O", 0.7224, 0.1134, 0.6836], ["O", 0.1136, 0.489, 0.8188], ["O", 0.4744, 0.5075, 0.3861], ["Sc", 0.1141, 0.6371, 0.5663], ["O", 0.6157, 0.5534, 0.7715], ["O", 0.74, 0.0384, 0.5008], ["Ti", 0.6658, 0.4925, 0.6347], ["O", 0.1176, 0.0602, 0.7285], ["O", 0.0583, 0.6374, 0.4843], ["O", 0.8071, 0.9066, 0.6947], ["Ti", 0.1115, 0.1269, 0.5905], ["O", 0.1727, 0.9774, 0.4732], ["Ti", 0.2769, 0.5232, 0.5213], ["Ti", 0.0766, 0.8552, 0.4197], ["O", 0.8938, 0.3235, 0.633], ["H", 0.8269, 0.5517, 0.3466], ["H", 0.1577, 0.6976, 0.2495], ["H", 0.9601, 0.6647, 0.3296], ["H", 0.9528, 0.5921, 0.234], ["H", 0.1453, 0.3372, 0.8981], ["H", 0.7597, 0.4967, 0.8607], ["H", 0.9035, 0.0402, 0.8321], ["H", 0.6501, 0.513, 0.7961]]}, "structure_after_r2scan": {"lattice_angstrom": [[12.271, 0.0, 0.0], [-6.135, 10.627, 0.0], [0.0, 0.0, 25.043]], "sites_fractional": [["Mo", 0.101, 0.6281, 0.052], ["Te", 0.7652, 0.2952, 0.9801], ["Te", 0.7664, 0.2968, 0.1245], ["Mo", 0.2631, 0.9605, 0.0522], ["Te", 0.9326, 0.6296, 0.981], ["Te", 0.9321, 0.6302, 0.1215], ["Mo", 0.0988, 0.1278, 0.0523], ["Te", 0.7646, 0.7964, 0.9803], ["Te", 0.7652, 0.7947, 0.1248], ["Mo", 0.2641, 0.4615, 0.052], ["Te", 0.9279, 0.1255, 0.9821], ["Te", 0.9315, 0.129, 0.1239], ["Mo", 0.4323, 0.7979, 0.0524], ["Te", 0.0988, 0.4618, 0.9796], ["Te", 0.0996, 0.4619, 0.1244], ["Mo", 0.434, 0.2968, 0.0529], ["Te", 0.0989, 0.9633, 0.9795], ["Te", 0.0985, 0.9625, 0.1245], ["Mo", 0.6005, 0.6285, 0.0523], ["Te", 0.2674, 0.2951, 0.9819], ["Te", 0.2654, 0.2957, 0.1241], ["Mo", 0.7615, 0.9593, 0.0536], ["Te", 0.4326, 0.6299, 0.9811], ["Te", 0.4322, 0.6292, 0.1234], ["Mo", 0.6006, 0.1289, 0.0528], ["Te", 0.2656, 0.7956, 0.98], ["Te", 0.2648, 0.7951, 0.1242], ["Mo", 0.7632, 0.4603, 0.052], ["Te", 0.4327, 0.1285, 0.9814], ["Te", 0.4318, 0.1278, 0.124], ["Mo", 0.9324, 0.7991, 0.0518], ["Te", 0.5985, 0.4618, 0.9802], ["Te", 0.5996, 0.4624, 0.1248], ["Mo", 0.9325, 0.2974, 0.0522], ["Te", 0.5989, 0.9626, 0.9806], ["Te", 0.5973, 0.9622, 0.1255], ["O", 0.495, 0.4033, 0.4739], ["O", 0.6721, 0.1638, 0.3958], ["O", 0.4232, 0.5316, 0.6773], ["O", 0.7758, 0.0165, 0.6096], ["Ti", 0.1947, 0.9796, 0.6914], ["O", 0.1539, 0.3385, 0.7651], ["O", 0.9034, 0.8572, 0.779], ["Ti", 0.215, 0.5222, 0.7649], ["O", 0.8659, 0.4902, 0.4525], ["O", 0.851, 0.2936, 0.8293], ["Ti", 0.6505, 0.6641, 0.538], ["O", 0.6739, 0.4394, 0.392], ["O", 0.9013, 0.474, 0.7473], ["Ti", 0.1342, 0.1165, 0.4606], ["O", 0.5027, 0.6344, 0.5063], ["Ti", 0.351, 0.8711, 0.7156], ["O", 0.4379, 0.2919, 0.5938], ["O", 0.2977, 0.8298, 0.648], ["O", 0.9148, 0.4844, 0.5489], ["O", 0.2296, 0.8936, 0.7438], ["Ti", 0.4505, 0.6818, 0.7082], ["O", 0.6068, 0.7685, 0.7332], ["O", 0.5774, 0.5502, 0.5928], ["Ti", 0.2122, 0.6768, 0.4356], ["O", 0.94, 0.7129, 0.5678], ["Ti", 0.5319, 0.7904, 0.477], ["Ti", 0.3463, 0.3867, 0.4182], ["O", 0.0305, 0.9738, 0.4085], ["O", 0.1235, 0.4852, 0.5327], ["Ti", 0.4074, 0.4138, 0.6215], ["Ti", 0.9012, 0.1793, 0.6421], ["Ti", 0.8251, 0.9602, 0.5491], ["Ti", 0.469, 0.466, 0.742], ["Ti", 0.8851, 0.1281, 0.4459], ["O", 0.8263, 0.3643, 0.3537], ["Ti", 0.8432, 0.8682, 0.4321], ["O", 0.9096, 0.5893, 0.3226], ["O", 0.0536, 0.6208, 0.6406], ["Ti", 0.9842, 0.4436, 0.4852], ["O", 0.4999, 0.0153, 0.5926], ["Ti", 0.2572, 0.828, 0.3351], ["Ti", 0.5963, 0.139, 0.7015], ["O", 0.0048, 0.1903, 0.5868], ["O", 0.543, 0.8711, 0.5404], ["O", 0.0174, 0.5553, 0.2378], ["O", 0.6444, 0.2451, 0.7555], ["O", 0.2492, 0.8487, 0.4353], ["O", 0.106, 0.82, 0.355], ["O", 0.7284, 0.4584, 0.8335], ["Ti", 0.408, 0.8323, 0.5965], ["O", 0.0004, 0.162, 0.6932], ["Ti", 0.7872, 0.1948, 0.3309], ["O", 0.2817, 0.4431, 0.4666], ["O", 0.6608, 0.0295, 0.3199], ["O", 0.7397, 0.7131, 0.4032], ["Ti", 0.611, 0.0562, 0.5301], ["Ti", 0.9773, 0.4865, 0.6816], ["O", 0.9472, 0.7637, 0.4574], ["Ti", 0.5291, 0.3119, 0.5202], ["Sc", 0.7568, 0.7378, 0.7361], ["Ti", 0.901, 0.6256, 0.5015], ["Ti", 0.9148, 0.804, 0.618], ["O", 0.8798, 0.2867, 0.4617], ["O", 0.4967, 0.0099, 0.4739], ["O", 0.236, 0.2811, 0.6482], ["O", 0.5489, 0.4283, 0.6818], ["O", 0.7625, 0.7964, 0.5833], ["O", 0.0595, 0.2211, 0.4421], ["Sc", 0.0185, 0.3029, 0.8241], ["O", 0.7831, 0.6705, 0.6644], ["Ti", 0.7861, 0.3597, 0.5914], ["O", 0.5521, 0.8565, 0.4121], ["O", 0.328, 0.711, 0.7386], ["Ti", 0.9529, 0.9987, 0.7441], ["O", 0.4126, 0.9649, 0.3492], ["Ti", 0.5607, 0.9955, 0.3773], ["O", 0.2463, 0.6889, 0.3656], ["O", 0.3456, 0.6904, 0.4719], ["Ti", 0.9428, 0.4432, 0.2937], ["Ti", 0.7373, 0.3407, 0.4194], ["Ti", 0.0871, 0.3579, 0.3819], ["O", 0.3907, 0.5518, 0.7697], ["O", 0.6271, 0.2797, 0.4773], ["O", 0.1194, 0.4896, 0.7056], ["O", 0.5916, 0.2276, 0.6412], ["O", 0.2385, 0.0689, 0.6259], ["O", 0.9208, 0.2059, 0.3686], ["O", 0.417, 0.1302, 0.534], ["O", 0.3487, 0.3081, 0.7481], ["O", 0.2758, 0.2127, 0.4255], ["O", 0.2379, 0.7911, 0.2656], ["O", 0.501, 0.7945, 0.6481], ["O", 0.2307, 0.3681, 0.3651], ["Ti", 0.1857, 0.2456, 0.7184], ["Ti", 0.3297, 0.9683, 0.4959], ["O", 0.0385, 0.8611, 0.6697], ["O", 0.1862, 0.1762, 0.531], ["O", 0.8499, 0.2811, 0.2682], ["O", 0.5278, 0.9649, 0.7232], ["O", 0.099, 0.4922, 0.4267], ["Ti", 0.6296, 0.5435, 0.4225], ["O", 0.8095, 0.9815, 0.4048], ["O", 0.0838, 0.2565, 0.8832], ["Sc", 0.669, 0.9349, 0.6806], ["O", 0.398, 0.0601, 0.6855], ["O", 0.6729, 0.4135, 0.5689], ["O", 0.728, 0.5983, 0.4961], ["O", 0.3081, 0.6664, 0.5768], ["O", 0.9808, 0.9696, 0.5892], ["O", 0.7993, 0.4572, 0.6533], ["O", 0.9303, 0.0956, 0.7974], ["Ti", 0.4273, 0.1322, 0.6147], ["O", 0.2778, 0.8502, 0.5456], ["O", 0.3303, 0.4502, 0.5719], ["O", 0.7229, 0.209, 0.5603], ["O", 0.9381, 0.015, 0.4899], ["O", 0.7154, 0.8249, 0.4915], ["Ti", 0.7842, 0.3667, 0.7933], ["O", 0.0707, 0.4354, 0.3221], ["O", 0.7408, 0.1251, 0.6863], ["O", 0.1262, 0.4976, 0.8208], ["O", 0.4909, 0.5154, 0.3882], ["Sc", 0.1308, 0.6508, 0.5703], ["O", 0.6326, 0.5635, 0.7749], ["O", 0.7579, 0.0526, 0.5038], ["Ti", 0.6819, 0.5029, 0.6383], ["O", 0.1356, 0.0729, 0.7319], ["O", 0.0755, 0.6514, 0.4885], ["O", 0.8246, 0.9128, 0.6964], ["Ti", 0.1241, 0.1391, 0.5945], ["O", 0.1914, 0.993, 0.4769], ["Ti", 0.2943, 0.5381, 0.5249], ["Ti", 0.0958, 0.8702, 0.4235], ["O", 0.915, 0.3381, 0.6365], ["H", 0.8466, 0.5633, 0.3506], ["H", 0.1755, 0.7086, 0.2517], ["H", 0.9743, 0.6778, 0.3286], ["H", 0.9803, 0.5965, 0.2181], ["H", 0.1696, 0.2746, 0.8861], ["H", 0.7319, 0.4674, 0.8719], ["H", 0.9118, 0.0538, 0.8318], ["H", 0.6689, 0.5254, 0.8001]]}, "definitions": "The barrier for holes is the channel's valence edge less the insulator's, and that for electrons is the insulator's conduction edge less the channel's. By our own rule, the glass's valence edge passes over one filled level for every 20 anions, which in oxides usually puts it 0.2 to 0.7 eV under the highest, and with nitrogen can put it further. Its conduction edge passes over up to as many empty levels that are spread over fewer than ten atoms.", "run_times": ["r²SCAN and HSE06 on the channel in our DFT code, 2 runs (3 to 12 atoms): 17 to 235 s each on 16 vCPUs (AMD EPYC, Intel Xeon).", "melt, quench and vibrations of the glass with PET-MAD, 6 runs (106 atoms): 1,578 to 1,669 s each on 4 vCPUs (AMD EPYC).", "r²SCAN relaxation of the glass in our DFT code, 6 runs (106 atoms): 140 to 824 s each on 16 vCPUs (AMD EPYC, Intel Xeon).", "levels of the glass in our DFT code, once with HSE06 and twice with dielectric-dependent PBE0, 6 runs (106 atoms): 296 to 1,146 s each on 16 vCPUs (AMD EPYC, Intel Xeon).", "melt and quench of the film with PET-MAD, 16 runs (142 atoms): 2,357 to 2,629 s each on 4 vCPUs (AMD EPYC).", "relaxation of the sheet on the film with PET-MAD and D3, 16 runs (178 atoms): 310 to 706 s each on 4 vCPUs (AMD EPYC, Intel Xeon).", "r²SCAN+rVV10 relaxation of the stack in our DFT code, 16 runs (178 atoms): 113 to 426 s each on 16 vCPUs (AMD EPYC, Intel Xeon)."]}